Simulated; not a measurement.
{"formula": "Sc6Pd5Bi", "space_group": "Immm", "property": "orbital make-up of the electronic states", "method": {"name": "r²SCAN, with Löwdin's projections of the states", "program": "our DFT code", "known_error": "In our tests on 61 crystals, our DFT code and VASP agreed within 0.05 eV on a centre and 1 point on a share nine times in ten, but another choice of orbitals often changes a share by 10 to 60% of itself, and typically moves a centre by 0.1 eV, or by 0.3 for an early metal's d and 0.7 for a metal's p."}, "notes": ["Our DFT code projects the states on free atoms' orbitals, made orthogonal by Löwdin's method, and our own script averages over energy, so counts and shares are approximate.", "A shell's centre is the mean energy of the middle 80% of its filled states, over all its element's atoms, and its marks are the means around their 10% and 90% points. Its count includes its share of the bonds, so a formally empty shell has one too.", "Energies are from the Fermi level, and states are counted down to −12 eV, or −17 for Sc 3d, Bi 6s and Bi 6p. A shell may have gaps between its marks, so its centre is a mean and needn't be a level. Weight in a distant band can pull a mark far out, and the centre too.", "Densities of states are of both spins, and are converged to about 5%, except beside narrow peaks and in dips. Those at the Fermi level are averaged over about 0.1 eV, so beside a steep edge they take in its tail.", "The rest of the states lies in shells that aren't named, such as most elements' outer s, or in no orbital, as between the atoms. Most metals' empty p shells aren't projected on, so their neighbours' counts and shares take in part of that weight.", "The d shell of Sc is wide enough to take in part of the neighbours' states, so its weight in the filled states and at the Fermi level can be too high.", "These states are calculated without spin–orbit coupling, which would split Bi 6p."], "structure": {"cell": {"a": 4.732, "b": 6.757, "c": 14.27}, "sites": [["Sc", "4g", 0, 0.2309, 0], ["Sc", "8l", 0, 0.2594, 0.3257], ["Pd", "2b", 0, 0.5, 0.5], ["Pd", "4i", 0, 0, 0.1632], ["Pd", "4j", 0.5, 0, 0.3314], ["Bi", "2c", 0.5, 0.5, 0]], "relaxed_in": "r²SCAN", "starting_structure": "a calculated one from the Alexandria database"}, "values": {"filled_shells": {"Sc 3d": {"electrons_per_atom": 1.8, "centre_eV": -2.33, "lower_mark_eV": -4.5, "upper_mark_eV": -0.3}, "Pd 4d": {"electrons_per_atom": 9.3, "centre_eV": -3.53, "lower_mark_eV": -4.4, "upper_mark_eV": -2.4}, "Bi 6s": {"electrons_per_atom": 1.7, "centre_eV": -11.95, "lower_mark_eV": -12.2, "upper_mark_eV": -7.4}, "Bi 6p": {"electrons_per_atom": 3.9, "centre_eV": -3.59, "lower_mark_eV": -5.4, "upper_mark_eV": -1.1}}, "states_at_the_fermi_level_per_eV_per_atom": 0.51, "mean_states_per_eV_per_atom_in_ranges_from_the_fermi_level": {"−1.5 to 0 eV": 0.51, "−0.3 to 0 eV": 0.62, "0 to 0.3 eV": 0.61, "0 to 1.5 eV": 1.12}, "shares_at_the_fermi_level_percent": {"Sc 3d": 58, "Pd 4d": 14, "Bi 6p": 3, "the rest": 25}, "states_at_the_fermi_level_per_eV_per_atom_of_its_element": {"Sc 3d": 0.59, "Pd 4d": 0.17, "Bi 6s": 0.019, "Bi 6p": 0.19}}, "ground_state": {"method": "r²SCAN", "program": "our DFT code", "energy_above_hull_meV_per_atom": 76, "magnetic_order": "none"}, "notes_on_the_results": {"notes": ["Within 1.5 eV of the Fermi level the density of states, per eV and atom and averaged over about 0.1 eV, is highest (1.47) at +0.80 eV. Within 1.5 eV of the Fermi level it is lowest (0.41) at −0.75 eV."]}, "run_times": {"this_property": ["Our DFT code, r²SCAN single point with density of states (12 atoms, 8×8×8 k-mesh, 15×15×15 k-mesh for the density of states): 42 s on 16 vCPUs (AMD EPYC)."]}}